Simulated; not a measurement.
{"material": "amorphous Nb₀.₆Ta₀.₄O₁.₈₂N₀.₄₅ on InAs", "family": "amorphous insulators on silicon, germanium and other cubic channels", "design": {"channel": "InAs", "host": "Nb", "guest": "Ta", "share": 0.4, "nitrogen": 0.2}, "what": "one cell of amorphous Nb₀.₆Ta₀.₄O₁.₈₂N₀.₄₅", "formula": "Nb18Ta12N14O54", "method": "Quenched from the melt with the learned potential PET-MAD, which also gave the vibrations, and relaxed with its cell in r²SCAN (our DFT code). The gap with vibrations is from one snapshot, so its difference from the gap at rest is noisy. A gap is at Γ. It passes over one filled level for every 20 anions, and up to as many empty ones that are spread over fewer than ten atoms. The optical permittivity is from r²SCAN in VASP.", "check_against_measurements": {"summary": "This method failed its check, against internal photoemission from one group on 12 channels and photoemission from seven groups on silicon. Between channels, a change in the insulator's conduction edge over the channel's valence edge was 0.68 eV off (root mean square), where 0.5 was allowed and predicting no change gives 0.70. A change of insulator was 0.69 eV off for electrons, against 0.64, and 0.87 for holes, against 0.92. Without silica, both were about twice as far off as predicting no change. Against internal photoemission, the conduction edges of insulators other than silica lay 0.5 eV too low on silicon, on average, and 0.5 eV too high on germanium. Barriers for holes were 0.7 eV too high on average, and Al₂O₃'s and HfO₂'s on silicon 0.9 to 2.3 eV too high. Nine of the alloy channels weren't compared, SiGe among them. The channel's gap, which the barrier for electrons subtracts, is unchecked, as are the density, the permittivity and the bonds.", "properties": {}}, "caveats": ["By our own rule, a cell is partly crystallised if its cations' strongest Bragg peak is over half a perfect crystal's. Glassy ones have 0.15 to 0.4 of it, and some lie between.", "The hybrid's gaps of these glasses can miss those of real films by about 2 eV either way. Silica's is 9.9 eV against a measured 8.9 (Afanas'ev and Stesmans, 2000)."], "quench_ps": 13.8, "partly_crystallised": false, "gap_ev": {"r2scan": 3.006, "hse06": 3.866, "dielectric_dependent_pbe0": 4.408, "dielectric_dependent_pbe0_with_vibrations": 4.316}, "cations": {"Nb": {"anions_around": 5.444, "median_bond_angstrom": 1.981}, "Ta": {"anions_around": 5.333, "median_bond_angstrom": 1.944}}, "largest_force_left_ev_angstrom": 0.049, "structure_from_learned_potential": {"lattice_angstrom": [[11.851, 0.0, 0.0], [0.0, 11.851, 0.0], [0.0, 0.0, 11.851]], "sites_fractional": [["O", 0.705, 0.5093, 0.8312], ["Ta", 0.0149, 0.304, 0.2334], ["N", 0.7937, 0.922, 0.7172], ["O", 0.1463, 0.7736, 0.2576], ["Ta", 0.0717, 0.4654, 0.9913], ["O", 0.6232, 0.5484, 0.567], ["N", 0.2085, 0.202, 0.5214], ["Ta", 0.4426, 0.4812, 0.3597], ["O", 0.9032, 0.3823, 0.5775], ["O", 0.504, 0.1719, 0.0727], ["Nb", 0.5345, 0.2228, 0.441], ["O", 0.9816, 0.5915, 0.9511], ["O", 0.1819, 0.6871, 0.7498], ["O", 0.0614, 0.2863, 0.7166], ["N", 0.3786, 0.7842, 0.8574], ["Nb", 0.965, 0.7499, 0.9824], ["Nb", 0.2444, 0.1662, 0.3753], ["Nb", 0.7684, 0.2051, 0.2565], ["N", 0.9159, 0.7311, 0.1304], ["Nb", 0.8307, 0.3408, 0.0499], ["O", 0.3662, 0.3786, 0.0756], ["O", 0.8085, 0.5267, 0.4777], ["O", 0.3112, 0.5323, 0.2831], ["Nb", 0.2124, 0.7109, 0.1143], ["N", 0.3338, 0.6381, 0.0139], ["O", 0.2554, 0.3083, 0.2916], ["O", 0.5453, 0.2061, 0.8504], ["O", 0.0094, 0.6318, 0.5659], ["O", 0.944, 0.9077, 0.926], ["O", 0.5005, 0.9922, 0.7852], ["O", 0.4035, 0.1609, 0.3709], ["N", 0.5352, 0.613, 0.3728], ["Nb", 0.6327, 0.3327, 0.8364], ["N", 0.8997, 0.2247, 0.1321], ["N", 0.1268, 0.7658, 0.9992], ["N", 0.072, 0.1645, 0.3134], ["O", 0.5027, 0.9292, 0.0027], ["O", 0.9428, 0.7486, 0.7564], ["O", 0.0424, 0.4057, 0.3575], ["O", 0.4117, 0.5622, 0.7761], ["Ta", 0.4811, 0.8431, 0.7492], ["Nb", 0.0779, 0.747, 0.6526], ["Nb", 0.7241, 0.4152, 0.5851], ["N", 0.12, 0.3444, 0.1122], ["O", 0.3418, 0.8157, 0.1353], ["N", 0.326, 0.3637, 0.6872], ["Ta", 0.4722, 0.0771, 0.9325], ["O", 0.3284, 0.0931, 0.9237], ["Nb", 0.9787, 0.5005, 0.4724], ["Ta", 0.9369, 0.9582, 0.7773], ["O", 0.9634, 0.5994, 0.3386], ["O", 0.1895, 0.4951, 0.889], ["O", 0.0566, 0.913, 0.6823], ["O", 0.7648, 0.5341, 0.0719], ["O", 0.1659, 0.7925, 0.5254], ["O", 0.7901, 0.7211, 0.9063], ["O", 0.9259, 0.1443, 0.5444], ["Ta", 0.4386, 0.7806, 0.0138], ["Nb", 0.5298, 0.3221, 0.1081], ["O", 0.0366, 0.9381, 0.4093], ["O", 0.8638, 0.2852, 0.3439], ["O", 0.7771, 0.7236, 0.577], ["Nb", 0.1869, 0.3261, 0.621], ["O", 0.1542, 0.5527, 0.1223], ["O", 0.6144, 0.7579, 0.7632], ["O", 0.7466, 0.6509, 0.2986], ["O", 0.7695, 0.2961, 0.7084], ["Nb", 0.4415, 0.4588, 0.6452], ["O", 0.544, 0.1443, 0.5609], ["O", 0.2413, 0.0032, 0.3498], ["O", 0.5693, 0.407, 0.9709], ["O", 0.3416, 0.7958, 0.3828], ["O", 0.5942, 0.7832, 0.4829], ["O", 0.847, 0.0568, 0.3026], ["Ta", 0.9172, 0.2378, 0.6709], ["N", 0.5039, 0.377, 0.2594], ["Nb", 0.7778, 0.7683, 0.7246], ["N", 0.6963, 0.3099, 0.1493], ["Ta", 0.8707, 0.6024, 0.2103], ["O", 0.6741, 0.3287, 0.4748], ["O", 0.4133, 0.8111, 0.6116], ["O", 0.3848, 0.5831, 0.5338], ["O", 0.9305, 0.4507, 0.1581], ["O", 0.7587, 0.2776, 0.9231], ["Ta", 0.2944, 0.6246, 0.8591], ["Nb", 0.256, 0.4158, 0.1748], ["Ta", 0.1864, 0.8589, 0.3805], ["Nb", 0.6834, 0.6495, 0.449], ["O", 0.4495, 0.3752, 0.4866], ["Nb", 0.6946, 0.6044, 0.9516], ["O", 0.9602, 0.3691, 0.9395], ["O", 0.1241, 0.4489, 0.5494], ["O", 0.568, 0.6842, 0.0131], ["O", 0.637, 0.1556, 0.3324], ["Nb", 0.9678, 0.0771, 0.3964], ["O", 0.9255, 0.1169, 0.7789], ["Ta", 0.4432, 0.7224, 0.4742], ["N", 0.579, 0.385, 0.6886]]}, "structure_after_r2scan": {"lattice_angstrom": [[12.058, 0.266, 0.216], [0.266, 11.567, -0.237], [0.216, -0.237, 11.713]], "sites_fractional": [["O", 0.7022, 0.5155, 0.8238], ["Ta", 0.0316, 0.2947, 0.2155], ["N", 0.7774, 0.9239, 0.7414], ["O", 0.1449, 0.7634, 0.2664], ["Ta", 0.0745, 0.4622, 0.9902], ["O", 0.6177, 0.5465, 0.5666], ["N", 0.213, 0.2034, 0.5121], ["Ta", 0.444, 0.4863, 0.3618], ["O", 0.8987, 0.3875, 0.5834], ["O", 0.5197, 0.1655, 0.0905], ["Nb", 0.5392, 0.2128, 0.4248], ["O", 0.9772, 0.5877, 0.9463], ["O", 0.1715, 0.6883, 0.7485], ["O", 0.0603, 0.285, 0.7112], ["N", 0.3642, 0.7945, 0.8673], ["Nb", 0.964, 0.7505, 0.9814], ["Nb", 0.2532, 0.1622, 0.3638], ["Nb", 0.7833, 0.1833, 0.2421], ["N", 0.92, 0.736, 0.1337], ["Nb", 0.8406, 0.3424, 0.0468], ["O", 0.3828, 0.3717, 0.0671], ["O", 0.8027, 0.5199, 0.4687], ["O", 0.3195, 0.533, 0.2779], ["Nb", 0.2071, 0.7108, 0.1128], ["N", 0.3335, 0.6371, 0.0166], ["O", 0.257, 0.309, 0.2845], ["O", 0.5516, 0.225, 0.879], ["O", 0.9929, 0.639, 0.5681], ["O", 0.9352, 0.9148, 0.9414], ["O", 0.4821, 0.0115, 0.7874], ["O", 0.4108, 0.1553, 0.3562], ["N", 0.538, 0.6151, 0.3725], ["Nb", 0.6406, 0.344, 0.8354], ["N", 0.9189, 0.2227, 0.1216], ["N", 0.1264, 0.7543, 0.9895], ["N", 0.0847, 0.1548, 0.2966], ["O", 0.4964, 0.9311, 0.9982], ["O", 0.9344, 0.7576, 0.7725], ["O", 0.0255, 0.393, 0.3547], ["O", 0.3996, 0.5693, 0.77], ["Ta", 0.4679, 0.8551, 0.7606], ["Nb", 0.0691, 0.7484, 0.6535], ["Nb", 0.7207, 0.4107, 0.5801], ["N", 0.1378, 0.3358, 0.1001], ["O", 0.3223, 0.8296, 0.1361], ["N", 0.3193, 0.3657, 0.6811], ["Ta", 0.4709, 0.0904, 0.9446], ["O", 0.3306, 0.1222, 0.9574], ["Nb", 0.9717, 0.499, 0.4717], ["Ta", 0.9218, 0.9555, 0.7892], ["O", 0.9616, 0.6014, 0.3404], ["O", 0.1906, 0.4982, 0.8868], ["O", 0.039, 0.915, 0.68], ["O", 0.772, 0.5324, 0.0787], ["O", 0.1654, 0.7858, 0.5289], ["O", 0.7753, 0.7162, 0.9174], ["O", 0.9361, 0.1432, 0.5408], ["Ta", 0.4283, 0.7861, 0.0206], ["Nb", 0.5475, 0.3221, 0.1067], ["O", 0.0433, 0.9435, 0.4123], ["O", 0.8672, 0.2472, 0.3503], ["O", 0.7643, 0.7174, 0.5915], ["Nb", 0.1823, 0.3302, 0.6167], ["O", 0.1581, 0.5487, 0.1228], ["O", 0.6011, 0.7684, 0.7747], ["O", 0.7482, 0.6604, 0.3022], ["O", 0.7634, 0.2928, 0.7009], ["Nb", 0.4366, 0.4538, 0.6427], ["O", 0.5471, 0.1331, 0.5433], ["O", 0.2476, 0.9966, 0.3494], ["O", 0.5894, 0.4326, 0.9829], ["O", 0.3449, 0.7948, 0.385], ["O", 0.587, 0.7887, 0.4941], ["O", 0.8708, 0.0371, 0.2696], ["Ta", 0.9186, 0.2366, 0.6714], ["N", 0.516, 0.3758, 0.2577], ["Nb", 0.7646, 0.767, 0.7434], ["N", 0.7113, 0.3006, 0.1424], ["Ta", 0.8744, 0.607, 0.2116], ["O", 0.6756, 0.3187, 0.4701], ["O", 0.4019, 0.8157, 0.6241], ["O", 0.3842, 0.5811, 0.5276], ["O", 0.9454, 0.4514, 0.1492], ["O", 0.7733, 0.2917, 0.9124], ["Ta", 0.283, 0.6351, 0.8611], ["Nb", 0.2683, 0.4135, 0.1659], ["Ta", 0.1864, 0.856, 0.3861], ["Nb", 0.6801, 0.6511, 0.4538], ["O", 0.4548, 0.3705, 0.48], ["Nb", 0.685, 0.5962, 0.9643], ["O", 0.9772, 0.3586, 0.9345], ["O", 0.1182, 0.4528, 0.5422], ["O", 0.5605, 0.6866, 0.0274], ["O", 0.6507, 0.1423, 0.3154], ["Nb", 0.971, 0.0833, 0.379], ["O", 0.9166, 0.1193, 0.7814], ["Ta", 0.4412, 0.728, 0.482], ["N", 0.5731, 0.3814, 0.6917]]}, "run_times": ["r²SCAN and HSE06 on the channel's crystal in our DFT code (8 atoms): 52 s on 16 vCPUs (AMD EPYC).", "melt, quench and vibrations of the glass with PET-MAD, 6 runs (98 atoms): 921 to 2,043 s each on 4 vCPUs (AMD EPYC, Intel Xeon).", "r²SCAN relaxation of the glass in our DFT code, 6 runs (98 atoms): 343 to 698 s each on 16 vCPUs (AMD EPYC, Intel Xeon).", "levels of the glass in our DFT code, once with HSE06 and twice with dielectric-dependent PBE0, 6 runs (98 atoms): 243 to 594 s each on 16 vCPUs (AMD EPYC, Intel Xeon).", "melt and quench of the insulator on the channel with PET-MAD, 10 runs (246 atoms): 672 to 1,440 s each on 16 vCPUs (AMD EPYC, Intel Xeon).", "r²SCAN relaxation of the stack in our DFT code, 10 runs (246 atoms): 361 to 1,304 s each on 16 vCPUs (AMD EPYC, Intel Xeon)."]}